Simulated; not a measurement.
{"subject": "Segregation of Zn to the coincidence interface of Ru(0001) with Si-terminated 3C-SiC(111)", "series": ["Guests at the coincidence interface of Ru(0001) with Si-terminated 3C-SiC(111), in which the guest changes", "Zn at the interfaces of Ru (hcp), in which the other material or the faces that meet changes"], "method": "Plane-wave PAW r²SCAN, at a cutoff of 450 eV, with no spin–orbit coupling, zero-point energy or entropy. The periodic cell has 156 sites and one guest for every 0.76 nm² of the interface, 9.4 Å from its images. Its size is fixed, and its second interface, whose atoms are held, is 14.8 Å away across the Ru. The learned potential PET-MAD proposed forms at the interface from 19 starts. r²SCAN relaxed 4 of those forms, mostly the likeliest to be lowest. The perfect crystal, in a cell of 96 sites, was searched likewise. The starts had the guest both on sites and in holes, and an atom that it replaces goes to the perfect crystal. A guest beside a vacancy wasn't tried, and a large one may lie lower there. Nor was it tried on the sites of the SiC or inside that, where it may lie lower. Relaxations ran to 0.015 eV/Å, looser than the program's default, on 6 k-points with a Gaussian smearing of 0.25 eV. Each energy is a single point on 31 k-points, at a smearing of 0.15 eV, with a search for lower electronic states, extrapolated to no smearing. In those the program solves a few k-points and interpolates to the rest, which isn't its default, and the search's trials take a coarser mesh. The other cells' meshes are about as dense. The other methods are such single points on r²SCAN's lowest structures, scaled to their own volume of Ru: PBEsol (390 eV, lengths × 0.9954) and RPBE (390 eV, lengths × 1.0116). Neighbours are an element's atoms up to 1.25 times as far as its nearest. A segregation energy is a form's energy less that of the guest's lowest form in the perfect crystal, so a negative one means that the interface binds it. Whether the guest would dissolve or precipitate isn't tested.", "known_errors": "In our tests on 6 cases at interfaces, twice the area moved the lowest segregation energy by 0.04 eV on average (8% of the mean size, and at most 0.11 eV), and the change in the work of separation by 0.07 eV on average (8% of the mean size, and at most 0.18 eV). Harder searches on other potentials found a form over 0.05 eV lower, in the bulk or at the interface, in none of 20 random cases, and on the faces in 4 of 20. None of those tests had a compound wire or SiO2. ", "lab_check": "Too few measurements could be compared to pass or fail our segregation energies at interfaces. Against the only one, a loosely measured enthalpy at Al's interface with Al₂O₃, r²SCAN bound the guest too weakly, by 57% of the measured size.", "clean_interface": {"method": "r²SCAN", "surface_cells_of_wire_and_partner": [4, 3], "angle_between_their_shortest_lattice_vectors_deg": 30.0, "wire_strain_percent": 0, "partner_principal_strains_percent": [1.4, 1.4], "wire_thickness_A": 14.8, "partner_thickness_A": 10.3, "wire_atoms_in_a_full_layer": 12, "wire_atoms_added_at_the_interface": 0, "wires_outer_layers": [{"atoms": 12, "spacing_from_the_partners_first_layer_A": 2.27}], "pairs_across_the_interface": {"Ru-C": {"shortest_A": 2.71}, "Ru-Si": {"shortest_A": 2.44, "within_3.08_A": {"pairs_per_nm2": 23.7, "mean_A": 2.65}}}, "work_of_separation_J_m2": 4.11, "work_of_parting_one_layer_within_the_wire_J_m2": 5.15, "found_by": "learned potentials' searches over translations and the number of the wire's atoms, with the lowest forms relaxed in r²SCAN. The orientation and termination were chosen, and the interface was kept sharp."}, "in_the_perfect_crystal": [{"form": "in place of Ru", "r²SCAN": {"site_without_the_guest": {"neighbours": "12 Ru at a mean 2.67 Å", "Voronoi_volume_A3": 13.5}, "guest_to_neighbours_A": {"Ru": [2.67, 2.67, 2.67, 2.67, 2.67, 2.67, 2.72, 2.72, 2.72, 2.72, 2.72, 2.72]}, "guest_Voronoi_volume_A3": 13.8, "largest_move_of_the_host_A": 0.03, "guest_Bader_charge_e": 0.32}}], "at_the_interface": [{"form": "in place of Ru, 1.0 Å from the plane (the roomiest site)", "such_places_per_nm2": 3.95, "r²SCAN": {"site_without_the_guest": {"neighbours": "9 Ru at a mean 2.70 Å, 1 C at a mean 2.71 Å and 3 Si at a mean 2.86 Å", "Voronoi_volume_A3": 14.3}, "guest_to_neighbours_A": {"Ru": [2.64, 2.64, 2.64, 2.73, 2.73, 2.73, 2.76, 2.76, 2.76], "C": [2.79], "Si": [2.89, 2.89, 2.89]}, "guest_Voronoi_volume_A3": 14.6, "largest_move_of_the_host_A": 0.08, "guest_Bader_charge_e": 0.38}}, {"form": "in place of Ru, 1.2 Å from the plane", "such_places_per_nm2": 11.84, "r²SCAN": {"site_without_the_guest": {"neighbours": "1 Si at a mean 2.44 Å and 9 Ru at a mean 2.67 Å", "Voronoi_volume_A3": 14.2}, "guest_to_neighbours_A": {"Si": [2.53], "Ru": [2.63, 2.64, 2.65, 2.68, 2.69, 2.72, 2.73, 2.75, 2.77], "C": [3.32, 3.33, 3.86, 3.98]}, "guest_Voronoi_volume_A3": 14.7, "largest_move_of_the_host_A": 0.21, "guest_Bader_charge_e": 0.23}}, {"form": "in place of Ru, 3.2 Å from the plane (the tightest site)", "such_places_per_nm2": 3.95, "r²SCAN": {"site_without_the_guest": {"neighbours": "12 Ru at a mean 2.66 Å", "Voronoi_volume_A3": 13.2}, "guest_to_neighbours_A": {"Ru": [2.6, 2.6, 2.6, 2.62, 2.62, 2.62, 2.7, 2.7, 2.7, 2.73, 2.73, 2.73]}, "guest_Voronoi_volume_A3": 13.3, "guest_Bader_charge_e": 0.33}}, {"form": "in place of Ru, 3.2 Å from the plane", "such_places_per_nm2": 11.84, "r²SCAN": {"site_without_the_guest": {"neighbours": "12 Ru at a mean 2.66 Å", "Voronoi_volume_A3": 13.4}, "guest_to_neighbours_A": {"Ru": [2.56, 2.62, 2.63, 2.66, 2.66, 2.67, 2.67, 2.7, 2.71, 2.76, 2.77, 2.84]}, "guest_Voronoi_volume_A3": 13.7, "largest_move_of_the_host_A": 0.16, "guest_Bader_charge_e": 0.34}}], "cohesion": {"method": "The cell is parted between its two materials by 13 Å of vacuum, with a dipole correction, and relaxed. The change in the work of separation is the guest's energy on the faces less that in its lowest form at the interface (Rice and Wang's measure), so a positive one strengthens it and a negative one embrittles it. This is ideal brittle parting, with no plasticity, and it matters only as far as the guest gathers there. r²SCAN relaxed 3 of the potential's forms on the faces. The two materials stay joined at the cell's second interface.", "lab_check": "This sort missed its lab check, of the sign of a guest's effect on adhesion. With the guest in the lowest form that counted on either face, r²SCAN (in some cases r²SCAN+rVV10) had the right sign in 12 of 13 cases where it lowers a measured adhesion, and in 6 of 11 where it raises one (3 of 11 before we found values on oxides' faces unsound, and stopped counting them). With the guest kept on the wire's face those were 9 of 13 and 9 of 11. Most of the measurements are loose, and a bare face can be far more reactive than a real one.", "doubts": ["Some of these results are doubtful; see the notes after them."], "with_the_guest_on_the_face_of_the_wire": {"form": "in place of Ru, 0.2 Å beyond the outermost plane of the face of Ru", "r²SCAN": {"site_without_the_guest": {"neighbours": "9 Ru at a mean 2.66 Å"}, "guest_to_neighbours_A": {"Ru": [2.74, 2.74, 2.75, 2.75, 2.75, 2.75, 2.78, 2.78, 2.78]}, "largest_move_of_the_host_A": 0.04, "guest_Bader_charge_e": 0.23, "change_in_work_function_eV": -0.03, "segregation_energy_eV": -1.33}, "change_in_work_of_separation_eV_per_guest": {"r²SCAN": -0.6, "PBEsol": -0.71, "RPBE": -0.59}, "at_this_coverage": {"r²SCAN": {"J_m2": -0.13, "percent_of_the_clean_work": -3.1}}, "agreement": "The methods agree on the sign. In r²SCAN, PBEsol and RPBE it lowers the work of separation of the interface. They span 0.12 eV, or 17% of the largest."}, "with_the_guest_on_the_face_of_the_other_material": {"form": "added, 1.8 Å beyond the outermost plane of the face of SiC", "r²SCAN": {"guest_to_neighbours_A": {"Si": [2.42, 2.44, 2.44], "C": [2.53]}, "largest_move_of_the_host_A": 0.31, "guest_Bader_charge_e": 0.17, "change_in_work_function_eV": -0.27, "segregation_energy_eV": -1.16}, "change_in_work_of_separation_eV_per_guest": {"r²SCAN": -0.43, "PBEsol": -1.08, "RPBE": -0.94}, "at_this_coverage": {"r²SCAN": {"J_m2": -0.09, "percent_of_the_clean_work": -2.2}}, "agreement": "The methods agree on the sign. In r²SCAN, PBEsol and RPBE it lowers the work of this parting, which isn't the easiest. They span 0.65 eV, or 60% of the largest."}, "notes_on_the_results": {"doubts": ["In r²SCAN, PBEsol and RPBE, on the faces, the cell without the guest is magnetic, and the guest can change its moments."]}}, "structure": {"about": "The lowest form at the interface, relaxed in r²SCAN, in Å, from the guest outwards. The interface is normal to z.", "cell": [[8.113, 4.684, 0.0], [-8.113, 4.684, 0.0], [0.0, 0.0, 25.065]], "atoms": "Zn 0.00 0.00 0.00; Ru -1.33 2.28 -0.10; Ru -1.31 -2.29 -0.10; Ru 2.64 0.01 -0.10; Ru -0.01 -1.55 -2.25; Ru -1.34 0.79 -2.25; Ru 1.35 0.77 -2.25; Ru -2.76 0.02 -0.12; Ru 1.37 -2.39 -0.12; Ru 1.39 2.38 -0.12; C 0.00 -0.01 2.79; Si -0.93 1.60 2.22; Si 1.85 -0.01 2.22; Si -0.93 -1.61 2.22; Ru -2.68 -1.55 -2.18; Ru 2.69 -1.55 -2.18; Ru 0.00 3.11 -2.18; Si 1.77 3.07 2.20; Si -3.55 -0.01 2.20; Si 1.78 -3.08 2.20; C 2.71 1.56 2.90; C 0.00 3.12 2.91; C -2.71 1.56 2.90; C 2.70 -1.57 2.91; C -2.71 -1.56 2.91; C 0.00 -3.13 2.90; Ru 0.00 0.00 -4.32; Ru 4.07 -2.30 -0.11; Ru -4.06 0.78 -2.19; Ru 4.07 0.79 -2.18; Ru 4.09 2.32 -0.11; Si 0.00 0.00 4.71; Ru -2.70 0.00 -4.31; Ru -1.35 -2.35 -4.31; Ru 1.36 -2.34 -4.31; Ru -1.36 2.35 -4.31; Ru 1.35 2.34 -4.31; Ru 2.72 0.01 -4.31; Si 4.47 -1.61 2.20; Si 4.48 1.61 2.20; Ru -5.41 0.00 -0.03; Ru 5.41 0.00 0.01; C 0.90 1.55 5.37; C -1.79 0.00 5.37; C 0.89 -1.56 5.37; Si 2.70 1.56 4.76; Si -2.71 1.56 4.76; Si 0.00 3.12 4.77; Si 0.00 -3.13 4.76; Si 2.70 -1.57 4.77; Si -2.70 -1.56 4.77; Ru 5.40 -1.55 -2.18; Ru -5.40 -1.55 -2.19; C 5.41 -0.01 2.74; C -5.41 -0.01 2.74; Ru -4.06 -2.33 -4.29; Ru -4.06 2.34 -4.29; C -1.81 3.13 5.36; C 3.62 0.00 5.36; C -1.81 -3.14 5.36; Ru 0.00 -1.57 -6.45; Ru 1.36 0.78 -6.45; Ru -1.36 0.79 -6.45; Ru 5.41 0.00 -4.29; Ru -5.41 0.00 -4.29; Ru -6.76 0.78 -2.19; Ru -2.70 -1.56 -6.42; Ru 0.00 3.12 -6.42; Ru 2.71 -1.56 -6.42; Ru 6.76 0.77 -2.18; Si 5.41 0.00 4.70; Si -5.41 0.00 4.70; C -4.51 1.54 5.36; C -4.52 -1.55 5.36; Si 0.90 1.55 7.25; Si -1.79 0.00 7.25; Si 0.90 -1.56 7.25; Si 7.27 -0.01 2.20; Ru 1.35 -3.90 -6.45; Ru -4.06 0.78 -6.45; Ru 4.06 0.78 -6.45; C -0.91 1.58 7.87; C 1.82 -0.01 7.87; C -0.91 -1.58 7.87; Ru 8.08 -0.01 -0.11; Si -1.81 3.13 7.25; Si 3.62 0.00 7.25; Si -1.81 -3.13 7.25; Ru 0.00 0.00 -8.56; Ru 5.41 -1.56 -6.45; Ru -5.41 -1.56 -6.45; C 1.79 3.11 7.87; C -3.59 -0.01 7.87; C 1.80 -3.11 7.87; Si -4.51 1.55 7.25; Si -4.51 -1.56 7.25; C -7.20 0.00 5.36; Ru -1.35 2.34 -8.59; Ru 2.70 0.00 -8.59; Ru -1.35 -2.34 -8.59; Ru 1.35 -2.34 -8.59; Ru -2.70 0.00 -8.59; Ru 1.35 2.34 -8.59; Ru -8.10 0.00 -4.29; C 4.50 -1.58 7.86; C 4.50 1.58 7.86; Ru 6.76 0.78 -6.45; Ru -4.05 -2.34 -8.59; Ru 0.00 4.68 -8.59; Ru 4.06 -2.34 -8.59; Si -0.90 1.55 9.76; Si 1.79 0.00 9.76; Si -0.89 -1.56 9.76; Ru -5.41 0.00 -8.57; Ru 5.41 0.00 -8.57; Si -7.20 0.00 7.25; C 0.00 0.00 10.24; Si 1.81 3.13 9.76; Si -3.62 0.00 9.76; Si 1.81 -3.13 9.76; C 7.23 0.00 7.86; Ru 0.00 -1.57 -10.71; Ru -1.36 0.78 -10.71; Ru 1.36 0.79 -10.71; Si 4.51 1.55 9.76; Si 4.51 -1.56 9.76; C -2.70 1.56 10.41; C 2.70 1.56 10.41; C 0.00 -3.12 10.41; C 0.00 3.12 10.45; C -2.70 -1.56 10.45; C 2.70 -1.56 10.45; Ru -2.70 -1.56 -10.70; Ru 0.00 3.12 -10.70; Ru 2.70 -1.56 -10.70; Ru -2.70 3.11 -10.71; Ru 4.05 0.78 -10.71; Ru -1.34 -3.90 -10.71; Ru 2.71 3.11 -10.71; Ru -4.05 0.79 -10.71; Ru 1.34 -3.90 -10.71; C -5.41 0.00 10.24; C 5.41 0.00 10.24; Si 7.20 0.00 9.76; Ru 0.00 0.00 12.33; Ru -1.35 2.33 12.28; Ru 2.70 0.00 12.28; Ru -1.35 -2.34 12.28; Ru 1.36 2.34 12.28; Ru -2.71 0.00 12.28; Ru 1.35 -2.35 12.28; Ru -4.05 2.34 12.28; Ru 4.06 2.33 12.28; Ru -5.41 0.00 12.33; Ru 5.41 0.00 12.33; Ru 8.11 0.00 12.28"}, "run_times": ["relaxations with the learned potential PET-MAD, which propose the guest's sites, 3 runs (96 to 156 atoms): 134 to 243 s each on 16 vCPUs (AMD EPYC, Intel Xeon).", "r²SCAN relaxation, 9 runs (96 to 156 atoms): 79 to 612 s each on 8 vCPUs (AMD EPYC, Intel Xeon).", "r²SCAN single point, with a search for lower electronic states, in the DFT code, 2 runs (96 atoms): 659 to 870 s each on 8 vCPUs (AMD EPYC).", "PBEsol stresses of the perfect crystal, for its lattice, in the DFT code (2 atoms): 13 s on 16 vCPUs (AMD EPYC).", "PBEsol single point, with a search for lower electronic states, in the DFT code, 2 runs (96 atoms): 351 to 377 s each on 8 vCPUs (AMD EPYC).", "RPBE stresses of the perfect crystal, for its lattice, in the DFT code (2 atoms): 13 s on 16 vCPUs (AMD EPYC).", "RPBE single point, with a search for lower electronic states, in the DFT code, 2 runs (96 atoms): 478 to 979 s each on 8 vCPUs (AMD EPYC, Intel Xeon).", "r²SCAN single point, with a search for lower electronic states, in the DFT code, 5 runs (156 atoms): 574 to 2,264 s each on 16 vCPUs (AMD EPYC, AMD EPYC 9755, Intel Xeon).", "PBEsol single point, with a search for lower electronic states, in the DFT code, 2 runs (156 atoms): 273 to 613 s each on 16 vCPUs (AMD EPYC 9R45, Intel Xeon).", "RPBE single point, with a search for lower electronic states, in the DFT code, 2 runs (156 atoms): 416 to 522 s each on 16 vCPUs (AMD EPYC, Intel Xeon).", "r²SCAN relaxation (156 atoms): 30 s on one H200.", "r²SCAN relaxation, 4 runs (156 to 157 atoms): 925 to 1,960 s each on 16 vCPUs (AMD EPYC, Intel Xeon).", "r²SCAN single point, with a search for lower electronic states, in the DFT code (156 atoms): 143 s on one H200.", "r²SCAN single point, with a search for lower electronic states, in the DFT code, 2 runs (156 to 157 atoms): 770 to 1,406 s each on 32 vCPUs (AMD EPYC, Intel Xeon).", "PBEsol single point, with a search for lower electronic states, in the DFT code, 2 runs (156 to 157 atoms): 1,015 to 1,929 s each on 32 vCPUs (Intel Xeon).", "PBEsol single point, with a search for lower electronic states, in the DFT code (156 atoms): 67 s on one H200.", "RPBE single point, with a search for lower electronic states, in the DFT code, 2 runs (156 to 157 atoms): 1,250 to 1,415 s each on 32 vCPUs (Intel Xeon).", "RPBE single point, with a search for lower electronic states, in the DFT code (156 atoms): 71 s on one H200."]}